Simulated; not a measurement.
{"formula": "Zr2Al", "space_group": "P6_3/mmc", "property": "pair of antisites", "of": {"defect": "Al and Zr on each other's sites", "charge": 0}, "method": {"name": "r²SCAN supercell, relaxed in a fixed cell", "program": "dft", "known_error": "It wasn't checked against measurement; in our tests larger cells changed it by up to 0.52 eV, and may change it by more where the two atoms aren't neighbours or leave their sites."}, "notes": ["Two nearby atoms of unlike elements, from among Al and Zr, were exchanged in a supercell of 48 atoms that repeats every 9.8 Å, and all atoms were relaxed in the fixed cell.", "An element's sites are numbered in the order in which the structure lists them."], "caution": "The crystal's structure or ground state is in some doubt; see the notes after the results.", "values": {"energy_to_exchange_two_nearby_atoms_eV": 1.52}, "structure": {"cell": {"a": 4.899, "c": 5.937}, "sites": [["Zr", "2a", 0, 0, 0], ["Zr", "2c", "1/3", "2/3", 0.25], ["Al", "2d", "1/3", "2/3", 0.75]], "relaxed_in": "r²SCAN", "starting_structure": "a calculated one from the Materials Project"}, "ground_state": {"method": "r²SCAN", "program": "dft", "energy_above_hull_meV_per_atom": 11, "magnetic_order": "none"}, "notes_on_the_results": {"notes": ["The cheapest pair is Al–Zr1 (3.19 Å), whose exchange takes 1.52 eV.", "The mean distance to the atoms that were nearest to each site goes from 2.88 to 2.92 Å with Zr on Al's site (5 Zr, which end at 2.80 to 3.05 Å) and from 3.16 to 3.16 Å with Al on Zr1's site (9 Zr and 5 Al, which end at 2.97 to 3.36 Å).", "A learned potential (PET-OMat) gave DFT its first guesses, and found no other low minimum by pushing the atoms around this pair, leaving aside any in which it goes back. Also relaxed: Al–Zr2 (2.97 Å), 0.53 eV higher; Al–Zr2 (2.83 Å), 0.70 eV higher. That comparison is only on the relaxation's coarser k-points.", "The remaining notes are on the crystal's structure and ground state.", "Learned potentials relaxed some other structures of this formula and put them higher, and DFT didn't calculate them, so one may still be lower."]}, "run_times": {"this_property": ["The learned potential PET-OMat, relaxations of a supercell with an antisite pair (48 atoms, 3 defect positions): 44 s on 16 vCPUs (AMD EPYC).", "r²SCAN relaxation in a fixed cell, 4 runs (48 atoms, 3×3×3 k-mesh): from 36 s to 45 s (both of those: 5 steps) on 16 vCPUs (AMD EPYC), summing to 2.6 min.", "r²SCAN single point, 7 runs (48 atoms): from 51 s (3×3×3 k-mesh, spin-polarised) to 1.7 min (180 k-points) on 16 vCPUs (AMD EPYC), summing to 7.7 min.", "r²SCAN single point, 2 runs (6 atoms): 5 s (6×6×6 k-mesh) and 18 s (1,440 k-points) on 4 vCPUs (AMD EPYC).", "Together these used 3.0 vCPU-hours.", "Its runs, timed or not, include those on the perfect crystal."]}}